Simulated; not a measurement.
{"formula": "RbOsF6", "space_group": "R-3m", "property": "phonon spectrum", "method": {"name": "harmonic phonons by finite displacements in r²SCAN", "program": "Our DFT code for the forces and phonopy 4.13 for the interpolation, with our own scripts for the force constants and sums", "known_error": "In our tests of r²SCAN, 11 of 136 crystals with a measured structure had an imaginary mode, and in 7 crystals whose lowest mode was at 20i to 73i cm⁻¹, VASP's lay within 9 cm⁻¹ of it."}, "notes": ["The force constants are from frozen waves at 4 distinct wavevectors, on a superlattice that is at least 10 Å across.", "The LO–TO splitting is from Born charges and ε∞ found by perturbation theory in our DFT code with PBEsol+U, on the crystal as relaxed in PBEsol+U, with a U of 2.5 eV on Os, so the longitudinal modes and the highest frequency are less sure than the rest.", "The zone's boundary is listed only where a wave doubles the cell.", "The dispersion's lines are in the reciprocal axes of the conventional cell, and run from Γ up to the wave that doubles the primitive cell. A point with * is interpolated, which is least sure for the lowest branches, and can make a real mode imaginary. At ζ = 0 the longitudinal modes have their shift for that direction.", "A negative frequency is an imaginary one.", "Wavevectors q are in the reciprocal axes of the conventional cell. After ≡ comes the shortest equivalent one.", "The values leave out spin–orbit coupling.", "The remaining notes are on the crystal's structure and ground state.", "With spin–orbit coupling a gap in r²SCAN is usually too narrow, so it needn't be nearer the real one than the gap without.", "The magnetic orders were compared without spin–orbit coupling, which is strong on Os, and can change which is lowest.", "r²SCAN can choose the wrong magnetic order, or give one to a crystal that really has none."], "caution": "Some of these results are doubtful; see the notes after them.", "structure": {"cell": {"a": 7.733, "c": 7.623}, "sites": [["Rb", "3a", 0, 0, 0], ["Os", "3b", 0, 0, 0.5], ["F", "18h", 0.1136, 0.8864, 0.6468]], "relaxed_in": "r²SCAN", "starting_structure": "a calculated one from the Alexandria database"}, "values": {"has_imaginary_modes": true, "most_imaginary_frequency_cm-1": -41, "most_imaginary_at": "Γ", "highest_frequency_cm-1": 680, "optical_frequencies_at_gamma_cm-1": [-41, 76, 76, 76, 76, 82, 213, 213, 214, 233, 238, 238, 245, 245, 267, 609, 609, 611, 616, 616, 680], "frequencies_at_zone_boundary_cm-1": {"q = (0, 1/2, 1)": [25, 41, 47, 49, 68, 71, 80, 82, 83, 191, 210, 210, 220, 238, 242, 249, 267, 273, 604, 605, 621, 634, 647, 677], "q = (1/2, 0, 1/2)": [35, 44, 45, 49, 57, 59, 70, 88, 92, 201, 212, 215, 228, 235, 241, 244, 259, 275, 607, 609, 612, 615, 677, 678], "q = (0, 0, 3/2) ≡ (0, 1, 1/2)": [38, 46, 46, 58, 58, 78, 80, 80, 102, 180, 208, 208, 224, 224, 239, 264, 264, 280, 615, 615, 619, 619, 629, 677]}, "dispersion_cm-1": {"(ζ, 0, 0)": {"ζ = 0": [-41, 0, 0, 0, 76, 76, 76, 82, 97, 213, 213, 214, 233, 238, 238, 245, 254, 267, 609, 609, 611, 616, 671, 680], "ζ = 3/8*": [23, 30, 37, 46, 60, 63, 83, 83, 86, 204, 212, 213, 231, 233, 236, 252, 259, 270, 601, 607, 616, 623, 665, 679], "ζ = 3/4*": [33, 36, 44, 56, 58, 75, 78, 81, 83, 193, 210, 212, 225, 229, 241, 258, 263, 273, 604, 611, 616, 633, 648, 676], "ζ = 9/8*": [30, 34, 36, 59, 61, 79, 79, 80, 83, 192, 210, 211, 224, 228, 242, 259, 263, 274, 606, 609, 622, 636, 640, 675], "ζ = 3/2": [25, 41, 47, 49, 68, 71, 80, 82, 83, 191, 210, 210, 220, 238, 242, 249, 267, 273, 604, 605, 621, 634, 647, 677]}, "(ζ, ζ, 0)": {"ζ = 0": [-41, 0, 0, 0, 76, 76, 76, 82, 97, 213, 213, 214, 233, 238, 238, 245, 254, 267, 609, 609, 611, 616, 671, 680], "ζ = 1/6*": [13, 17, 26, 38, 62, 71, 79, 83, 91, 208, 213, 213, 230, 235, 238, 249, 258, 269, 601, 608, 614, 622, 667, 680], "ζ = 1/4*": [20, 34, 47, 50, 55, 69, 77, 83, 85, 202, 212, 213, 226, 237, 239, 250, 261, 270, 599, 609, 612, 627, 663, 679], "ζ = 1/3*": [23, 38, 50, 52, 65, 72, 74, 79, 83, 196, 211, 211, 223, 238, 240, 250, 264, 272, 600, 610, 613, 631, 657, 678], "ζ = 1/2": [25, 41, 47, 49, 68, 71, 80, 82, 83, 191, 210, 210, 220, 238, 242, 249, 267, 273, 604, 605, 621, 634, 647, 677]}, "(0, 0, ζ)": {"ζ = 0": [-41, 0, 0, 0, 76, 76, 76, 76, 105, 213, 213, 214, 233, 238, 238, 245, 245, 277, 609, 609, 616, 616, 670, 680], "ζ = 3/8*": [-18, 13, 13, 35, 69, 69, 83, 83, 95, 211, 212, 212, 233, 233, 235, 250, 250, 277, 606, 606, 625, 625, 665, 678], "ζ = 3/4*": [22, 22, 47, 57, 63, 63, 82, 82, 82, 201, 212, 212, 228, 228, 240, 257, 257, 274, 606, 606, 631, 631, 651, 675], "ζ = 9/8*": [35, 35, 35, 61, 61, 78, 78, 82, 89, 187, 210, 210, 225, 225, 241, 262, 262, 276, 609, 609, 627, 627, 636, 675], "ζ = 3/2": [38, 46, 46, 58, 58, 78, 80, 80, 102, 180, 208, 208, 224, 224, 239, 264, 264, 280, 615, 615, 619, 619, 629, 677]}}, "density_of_states": {"bin_width_cm-1": 40, "percent_of_modes": [8, 21, 8, 0, 3, 21, 13, 0, 0, 0, 0, 0, 0, 0, 0, 17, 8], "percent_imaginary": 0.2}, "mean_frequency_cm-1": null, "zero_point_energy_meV_per_atom": null, "vibrational_entropy_J_per_K_mol_atoms": null, "isochoric_heat_capacity_J_per_K_mol_atoms": null}, "ground_state": {"method": "r²SCAN", "program": "our DFT code", "energy_above_hull_meV_per_atom": 0, "magnetic_order": "antiferromagnetic"}, "notes_on_the_results": {"notes": ["There are imaginary modes at 1 of the 4 wavevectors that were calculated. The lowest calculated mode is 41i cm⁻¹ at Γ. It has 100% of its kinetic energy on F, and moves the atoms mostly perpendicular to c. F moves furthest. So the crystal would distort at 0 K, unless zero-point motion prevents it. Heat can make such a structure stable, which harmonic phonons can't show.", "The optical frequencies at Γ are without the shift of the longitudinal modes, which takes none above the highest.", "The sums over the modes don't count as values, since they need every mode to be real. With every imaginary mode, which is 0.2% of all, taken as a real one of the same size, the sums over the zone give a mean frequency of 268 cm⁻¹, a zero-point energy of 49.9 meV per atom, and at 298 K an entropy of 31.7 and a heat capacity of 20.7 J/(K·mol of atoms). The lowest gap in the spectrum runs from 105 to 180 cm⁻¹.", "The forces are those of its calculated antiferromagnetic order at 0 K.", "The remaining notes are on the crystal's structure and ground state.", "Without a U, the gap in r²SCAN of a compound with moments on an open d shell can be several times too narrow."]}, "run_times": {"this_property": ["Our DFT code, r²SCAN single point (16 atoms, 80 k-points, spin-polarised): 17 s on 4 vCPUs (AMD EPYC).", "Our DFT code, r²SCAN single point, 27 runs (spin-polarised): from 7 s (16 atoms, 80 k-points) to 43 s (32 atoms, 40 k-points) on 16 vCPUs, summing to 10 min.", "Our DFT code, PBEsol+U single point, 2 runs (16 atoms, spin-polarised): 10 s (50 k-points) and 20 s (175 k-points) on 4 vCPUs (Intel Xeon).", "Our DFT code, PBEsol+U relaxation (16 atoms, 50 k-points, spin-polarised, 6 steps): 20 s on 4 vCPUs (Intel Xeon).", "Our DFT code, PBEsol+U single point with band energies, 2 runs (16 atoms, 175 k-points, spin-polarised): 7 s (bands at 26 k-points) and 9 s (bands at 50 k-points) on 16 vCPUs (AMD EPYC).", "Our DFT code, PBEsol+U DFPT permittivity and Born charges with their ground state (16 atoms, 4×4×4 k-mesh, further k-points of its own for the field's response, spin-polarised): 23 s on 16 vCPUs (AMD EPYC).", "phonopy, phonon spectrum and thermal properties from given force constants (8 atoms): 2 s on 4 vCPUs (AMD EPYC).", "phonopy, phonon density of states from given force constants (8 atoms): 1 s on 4 vCPUs (AMD EPYC).", "phonopy, phonon dispersion from given force constants (8 atoms): 2 s on 4 vCPUs (Intel Xeon).", "Together these used 3.0 vCPU-hours."]}}